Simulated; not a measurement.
{"formula": "Hf2PdCu3Al2", "space_group": "P-4m2", "property": "orbital make-up of the electronic states", "method": {"name": "r²SCAN, with Löwdin's projections of the states", "program": "our DFT code", "known_error": "In our tests on 61 crystals, our DFT code and VASP agreed within 0.05 eV on a centre and 1 point on a share nine times in ten, but another choice of orbitals often changes a share by 10 to 60% of itself, and typically moves a centre by 0.1 eV, or by 0.3 for an early metal's d and 0.7 for a metal's p."}, "notes": ["Our DFT code projects the states on free atoms' orbitals, made orthogonal by Löwdin's method, and our own script averages over energy, so counts and shares are approximate.", "A shell's centre is the mean energy of the middle 80% of its filled states, over all its element's atoms, and its marks are the means around their 10% and 90% points. Its count includes its share of the bonds, so a formally empty shell has one too.", "Energies are from the Fermi level, and states are counted down to −12 eV, or −17 for Hf 5d and Al 3p. A shell may have gaps between its marks, so its centre is a mean and needn't be a level. Weight in a distant band can pull a mark far out, and the centre too.", "Densities of states are of both spins, and are converged to about 5%, except beside narrow peaks and in dips. Those at the Fermi level are averaged over about 0.1 eV, so beside a steep edge they take in its tail.", "The rest of the states lies in shells that aren't named, such as most elements' outer s, or in no orbital, as between the atoms. Most metals' empty p shells aren't projected on, so their neighbours' counts and shares take in part of that weight.", "These states are calculated without spin–orbit coupling, which would split Hf 5d."], "structure": {"cell": {"a": 4.403, "c": 6.219}, "sites": [["Hf", "2g", 0, 0.5, 0.2573], ["Pd", "1a", 0, 0, 0], ["Cu", "1b", 0.5, 0.5, 0], ["Cu", "1c", 0.5, 0.5, 0.5], ["Cu", "1d", 0, 0, 0.5], ["Al", "2g", 0, 0.5, 0.747]], "relaxed_in": "r²SCAN", "starting_structure": "a calculated one from the Open Quantum Materials Database"}, "values": {"filled_shells": {"Hf 5d": {"electrons_per_atom": 3.3, "centre_eV": -2.97, "lower_mark_eV": -6.1, "upper_mark_eV": -0.6}, "Pd 4d": {"electrons_per_atom": 9.2, "centre_eV": -4.2, "lower_mark_eV": -5.5, "upper_mark_eV": -2.4}, "Cu 3d": {"electrons_per_atom": 9.7, "centre_eV": -3.82, "lower_mark_eV": -4.7, "upper_mark_eV": -2.8}, "Al 3p": {"electrons_per_atom": 2.7, "centre_eV": -3.46, "lower_mark_eV": -6.5, "upper_mark_eV": -0.9}}, "states_at_the_fermi_level_per_eV_per_atom": 0.23, "mean_states_per_eV_per_atom_in_ranges_from_the_fermi_level": {"−1.5 to 0 eV": 0.43, "−0.3 to 0 eV": 0.23, "0 to 0.3 eV": 0.24, "0 to 1.5 eV": 0.3}, "shares_at_the_fermi_level_percent": {"Hf 5d": 46, "Al 3p": 20, "Cu 3d": 10, "Pd 4d": 7, "the rest": 17}, "states_at_the_fermi_level_per_eV_per_atom_of_its_element": {"Hf 5d": 0.42, "Pd 4d": 0.13, "Cu 3d": 0.06, "Al 3p": 0.18}}, "ground_state": {"method": "r²SCAN", "program": "our DFT code", "energy_above_hull_meV_per_atom": 16, "magnetic_order": "none"}, "notes_on_the_results": {"notes": ["Within 1.5 eV of the Fermi level the density of states, per eV and atom and averaged over about 0.1 eV, is highest (0.66) at the upper end of that range. Within 1.5 eV of the Fermi level it is lowest (0.22) at −0.10 eV."]}, "run_times": {"this_property": ["Our DFT code, r²SCAN single point with density of states (8 atoms, 384 k-points, 2,475-point k-mesh for the density of states): 25 s on 16 vCPUs (AMD EPYC)."]}}